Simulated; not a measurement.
{"formula": "K4H3Br", "space_group": "P-3m1", "property": "band gap", "method": {"name": "HSE06, without phonons or spin–orbit coupling, but for the values that name the coupling", "program": "dft"}, "values": {"band_gap_eV": 4.27, "gap_type": "indirect", "valence_top_at": "H", "conduction_bottom_at": "A", "least_direct_gap_eV": 4.44, "least_direct_gap_at": "L", "band_gap_with_spin_orbit_eV": 4.27}, "structure": {"cell": {"a": 4.047, "c": 14.397}, "sites": [["K", "2d", "1/3", "2/3", 0.1173], ["K", "2d", "1/3", "2/3", 0.6504], ["H", "1a", 0, 0, 0], ["H", "2c", 0, 0, 0.2344], ["Br", "1b", 0, 0, 0.5]], "relaxed_in": "r²SCAN+rVV10", "starting_structure": "a calculated one from the Alexandria database"}, "ground_state": {"method": "r²SCAN+rVV10", "program": "dft", "energy_above_hull_meV_per_atom": 54, "band_gap_eV": 3.62, "magnetic_order": "none"}, "notes_on_the_results": {"notes": ["Spin–orbit coupling doesn't change the gap in r²SCAN on this structure, and so is taken not to change HSE06's."], "on_the_method": {"known_error": "In our tests on ten ionic halides to which it gave 4 to 6 eV, HSE06 was 1.1 to 2.6 eV narrower than the measured band gap."}}, "run_times": {"this_property": ["HSE06 single point with band energies (8 atoms, 36 k-points, bands at 3 k-points): 12 s on 16 vCPUs (Intel Xeon).", "r²SCAN single point, 2 runs (8 atoms): 4 s (72 k-points) and 5 s (225 k-points) on 4 vCPUs (Intel Xeon).", "r²SCAN single point with band energies, 3 runs (8 atoms, 72 k-points): from 9 s (bands at 24 k-points) to 13 s (bands at 60 k-points) on 4 vCPUs (Intel Xeon), summing to 35 s.", "r²SCAN+SOC single point with band energies (8 atoms, 72 k-points, with a search for the band edges over many further k-points): 8 s on 16 vCPUs (Intel Xeon).", "Together these used 8.3 vCPU-minutes.", "Of these, the runs added for a study of the band edges with spin–orbit coupling (methods run: r²SCAN, r²SCAN+SOC) used 5.1 vCPU-minutes.", "A calculation may also rest on runs that weren't added for it."]}}